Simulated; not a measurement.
{"formula": "HfTa(PO4)3", "space_group": "R3c", "property": "Raman spectrum", "method": {"name": "harmonic modes at Γ, from force constants, Born charges and Raman tensors by perturbation theory in r²SCAN, with Placzek's formula for a powder's areas at 532 nm and 300 K, off resonance", "program": "The DFT code, with our own scripts for the modes, their symmetries and their areas", "known_error": "In our tests on 40 insulators, half of 110 measured Raman lines were met within 1.4%, and nine in ten within 7%; the line of largest area was the one that is measured strongest in 8 of 10 crystals (whose spectra we took from memory), and no efficiency was set against a measured one."}, "notes": ["Strongest means of largest area. Widths aren't calculated, and a narrow line may stand taller.", "Only a few kinds of bond are examined in naming a mode's motion, so it may also stretch others.", "Polar modes are given at their transverse frequencies, with only the Raman area that is scattered within about 15 cm⁻¹ of those. Their longitudinal and oblique waves scatter at other frequencies, and are left out of the lines, the total and the shares.", "Stability away from Γ wasn't calculated.", "The values leave out spin–orbit coupling.", "The remaining notes are on the crystal's structure and ground state.", "In a wide-gap oxide of Ti, V, Nb, Ta, Mo or W, the gap in r²SCAN is typically 0 to 15% below the measured edge of absorption, by our tests."], "caution": "Some of these results are doubtful; see the notes after them.", "structure": {"cell": {"a": 8.774, "c": 22.51}, "sites": [["Hf", "6a", 0, 0, -0.0016], ["Ta", "6a", 0, 0, 0.215], ["P", "18b", 0.0564, 0.3805, 0.2745], ["O", "18b", 0.0225, 0.1966, 0.5534], ["O", "18b", 0.0445, 0.1999, 0.2649], ["O", "18b", 0.1447, 0.4601, 0.618], ["O", "18b", 0.1742, 0.4663, 0.3296]], "relaxed_in": "r²SCAN", "starting_structure": "a calculated one from the Materials Project"}, "values": {"lines_allowed_by_symmetry": 49, "strongest_line_cm-1": 1120, "strongest_line_percent_of_area": 9, "strongest_line_efficiency_1e-9_per_cm_per_sr": 27, "total_efficiency_1e-9_per_cm_per_sr": 300, "lines": [{"frequency_cm-1": 46, "symmetry": "E", "area_percent_of_strongest": null, "kinetic_energy_and_motion": "O 83%; turns PO₄ groups"}, {"frequency_cm-1": 98, "symmetry": "A1", "area_percent_of_strongest": 36, "kinetic_energy_and_motion": "Hf 36%, Ta 32%, O 29%"}, {"frequency_cm-1": 107, "symmetry": "E", "area_percent_of_strongest": 4, "kinetic_energy_and_motion": "O 84%; turns PO₄ groups"}, {"frequency_cm-1": 115, "symmetry": "E", "area_percent_of_strongest": "<1", "kinetic_energy_and_motion": "Hf 31%, O 29%, Ta 29%"}, {"frequency_cm-1": 123, "symmetry": "E", "area_percent_of_strongest": 2, "kinetic_energy_and_motion": "O 66%, Hf 24%"}, {"frequency_cm-1": 137, "symmetry": "A1", "area_percent_of_strongest": 17, "kinetic_energy_and_motion": "O 75%, P 16%"}, {"frequency_cm-1": 142, "symmetry": "E", "area_percent_of_strongest": 18, "kinetic_energy_and_motion": "Hf 36%, O 30%, Ta 18%"}, {"frequency_cm-1": 150, "symmetry": "E", "area_percent_of_strongest": 1, "kinetic_energy_and_motion": "O 53%, Ta 25%, P 22%; shifts PO₄ groups"}, {"frequency_cm-1": 162, "symmetry": "A1", "area_percent_of_strongest": 8, "kinetic_energy_and_motion": "O 71%, P 21%; shifts PO₄ groups"}, {"frequency_cm-1": 168, "symmetry": "A1", "area_percent_of_strongest": 11, "kinetic_energy_and_motion": "O 93%; turns PO₄ groups"}, {"frequency_cm-1": 190, "symmetry": "E", "area_percent_of_strongest": 7, "kinetic_energy_and_motion": "O 71%"}, {"frequency_cm-1": 207, "symmetry": "E", "area_percent_of_strongest": 18, "kinetic_energy_and_motion": "O 84%; turns PO₄ groups"}, {"frequency_cm-1": 225, "symmetry": "E", "area_percent_of_strongest": 25, "kinetic_energy_and_motion": "O 66%, Hf 24%"}, {"frequency_cm-1": 238, "symmetry": "A1", "area_percent_of_strongest": 5, "kinetic_energy_and_motion": "O 71%"}, {"frequency_cm-1": 241, "symmetry": "E", "area_percent_of_strongest": 63, "kinetic_energy_and_motion": "O 61%, Ta 23%"}, {"frequency_cm-1": 247, "symmetry": "E", "area_percent_of_strongest": 23, "kinetic_energy_and_motion": "O 82%; turns PO₄ groups"}, {"frequency_cm-1": 291, "symmetry": "E", "area_percent_of_strongest": 28, "kinetic_energy_and_motion": "O 84%; shifts PO₄ groups"}, {"frequency_cm-1": 296, "symmetry": "A1", "area_percent_of_strongest": 6, "kinetic_energy_and_motion": "O 82%"}, {"frequency_cm-1": 302, "symmetry": "E", "area_percent_of_strongest": 5, "kinetic_energy_and_motion": "O 83%"}, {"frequency_cm-1": 315, "symmetry": "A1", "area_percent_of_strongest": 8, "kinetic_energy_and_motion": "O 92%"}, {"frequency_cm-1": 317, "symmetry": "E", "area_percent_of_strongest": 13, "kinetic_energy_and_motion": "O 90%"}, {"frequency_cm-1": 351, "symmetry": "E", "area_percent_of_strongest": 57, "kinetic_energy_and_motion": "O 85%; shifts PO₄ groups"}, {"frequency_cm-1": 376, "symmetry": "E", "area_percent_of_strongest": 3, "kinetic_energy_and_motion": "O 99%; bends PO₄ groups"}, {"frequency_cm-1": 408, "symmetry": "E", "area_percent_of_strongest": 3, "kinetic_energy_and_motion": "O 98%; bends PO₄ groups"}, {"frequency_cm-1": 412, "symmetry": "E", "area_percent_of_strongest": 2, "kinetic_energy_and_motion": "O 96%; bends PO₄ groups"}, {"frequency_cm-1": 415, "symmetry": "A1", "area_percent_of_strongest": 82, "kinetic_energy_and_motion": "O 96%; bends PO₄ groups"}, {"frequency_cm-1": 433, "symmetry": "E", "area_percent_of_strongest": 3, "kinetic_energy_and_motion": "O 98%; bends PO₄ groups"}, {"frequency_cm-1": 437, "symmetry": "A1", "area_percent_of_strongest": 17, "kinetic_energy_and_motion": "O 98%; bends PO₄ groups"}, {"frequency_cm-1": 552, "symmetry": "E", "area_percent_of_strongest": "<1", "kinetic_energy_and_motion": "O 53%, P 45%; bends PO₄ groups"}, {"frequency_cm-1": 554, "symmetry": "A1", "area_percent_of_strongest": "<1", "kinetic_energy_and_motion": "O 52%, P 44%; bends PO₄ groups"}, {"frequency_cm-1": 566, "symmetry": "E", "area_percent_of_strongest": 5, "kinetic_energy_and_motion": "O 50%, P 49%; bends PO₄ groups"}, {"frequency_cm-1": 574, "symmetry": "E", "area_percent_of_strongest": 3, "kinetic_energy_and_motion": "O 55%, P 43%; bends PO₄ groups"}, {"frequency_cm-1": 590, "symmetry": "E", "area_percent_of_strongest": 6, "kinetic_energy_and_motion": "O 56%, P 39%; bends PO₄ groups"}, {"frequency_cm-1": 593, "symmetry": "A1", "area_percent_of_strongest": 17, "kinetic_energy_and_motion": "O 57%, P 37%; bends PO₄ groups"}, {"frequency_cm-1": 632, "symmetry": "E", "area_percent_of_strongest": 4, "kinetic_energy_and_motion": "O 62%, P 37%; bends PO₄ groups"}, {"frequency_cm-1": 633, "symmetry": "A1", "area_percent_of_strongest": 9, "kinetic_energy_and_motion": "O 58%, P 42%; bends PO₄ groups"}, {"frequency_cm-1": 650, "symmetry": "E", "area_percent_of_strongest": "<1", "kinetic_energy_and_motion": "O 66%, P 31%; bends PO₄ groups"}, {"frequency_cm-1": 929, "symmetry": "E", "area_percent_of_strongest": 8, "kinetic_energy_and_motion": "O 63%, P 36%; stretches P–O antisymmetrically"}, {"frequency_cm-1": 939, "symmetry": "A1", "area_percent_of_strongest": 7, "kinetic_energy_and_motion": "O 65%, P 35%; stretches P–O antisymmetrically"}, {"frequency_cm-1": 952, "symmetry": "E", "area_percent_of_strongest": 90, "kinetic_energy_and_motion": "O 72%, P 28%; stretches P–O antisymmetrically"}, {"frequency_cm-1": 994, "symmetry": "E", "area_percent_of_strongest": 87, "kinetic_energy_and_motion": "O 74%, P 26%; stretches P–O antisymmetrically"}, {"frequency_cm-1": 1022, "symmetry": "E", "area_percent_of_strongest": 96, "kinetic_energy_and_motion": "O 71%, P 29%; stretches P–O antisymmetrically"}, {"frequency_cm-1": 1097, "symmetry": "E", "area_percent_of_strongest": 83, "kinetic_energy_and_motion": "O 82%, P 18%; stretches P–O"}, {"frequency_cm-1": 1101, "symmetry": "E", "area_percent_of_strongest": 25, "kinetic_energy_and_motion": "O 74%, P 26%; stretches P–O"}, {"frequency_cm-1": 1106, "symmetry": "A1", "area_percent_of_strongest": 10, "kinetic_energy_and_motion": "O 62%, P 38%; stretches P–O antisymmetrically"}, {"frequency_cm-1": 1120, "symmetry": "E", "area_percent_of_strongest": 100, "kinetic_energy_and_motion": "O 73%, P 27%; stretches P–O antisymmetrically"}, {"frequency_cm-1": 1123, "symmetry": "A1", "area_percent_of_strongest": 15, "kinetic_energy_and_motion": "O 97%; stretches P–O"}, {"frequency_cm-1": 1129, "symmetry": "E", "area_percent_of_strongest": 24, "kinetic_energy_and_motion": "O 78%, P 22%; stretches P–O"}, {"frequency_cm-1": 1239, "symmetry": "A1", "area_percent_of_strongest": 39, "kinetic_energy_and_motion": "O 72%, P 28%; stretches P–O antisymmetrically"}], "optical_modes_by_where_symmetry_allows_them": {"Raman and infrared": "16A1 + 33E", "neither Raman nor infrared": "17A2"}, "mean_electronic_permittivity": 2.93}, "ground_state": {"method": "r²SCAN", "program": "dft", "energy_above_hull_meV_per_atom": 0, "magnetic_order": "none"}, "notes_on_the_results": {"notes": ["Its lines under 50 cm⁻¹ aren't counted among the strongest, in the shares or in the efficiencies. They lie close to the laser's own line, and their areas go nearly as the inverse square of an unsure frequency. As calculated, and in percent of the strongest line above 50 cm⁻¹, the area is 5 at 46 cm⁻¹.", "The line at 1022 cm⁻¹ is 96% as strong as the strongest, so a small error could make them change places.", "For the three strongest lines above 50 cm⁻¹, the sites with at least 15% of the kinetic energy are: O1 (67%) and P (27%) in the E line at 1120 cm⁻¹; O4 (36%), O2 (29%) and P (29%) in the E line at 1022 cm⁻¹; O2 (38%), O4 (33%) and P (28%) in the E line at 952 cm⁻¹. An element's sites are numbered in the structure's order."]}, "run_times": {"this_property": ["r²SCAN DFPT Γ-point phonons, permittivity and Born charges with their ground state (34 atoms, 25 k-points, further k-points of its own for the field's response): 81 s on 16 vCPUs (AMD EPYC).", "r²SCAN DFPT Raman tensors and χ⁽²⁾ with their ground state (34 atoms, 2×2×2 k-mesh, further k-points of its own for the field's response): 75 s on 16 vCPUs (AMD EPYC).", "Together these used 42 vCPU-minutes."]}}